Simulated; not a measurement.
{"formula": "Hf3Co2Si3", "space_group": "Cmcm", "property": "magnetocrystalline anisotropy and orbital moments", "method": {"name": "r²SCAN with spin–orbit coupling, in the projected form, by second variation, summed by tetrahedra, without the spins' canting", "program": "dft", "known_error": "On 20 ferromagnetic metals in our tests, given their measured structures and orders, it had the measured easy direction for 16 and the anisotropy constant within a factor of two for 10, but another order can reverse its sign. r²SCAN has no unique form for spins that can tilt. On 60 random magnets with small cells, in the DFT code but with smearing, older PAW data and coarser k-meshes, the spin–orbit part in its multicollinear form, which we trust less, differed from the projected form's by a median of 21%, and had the other sign for 6."}, "notes": ["With so heavy an element, second variation can be a third off a self-consistent result.", "The anisotropy is for 0 K, and includes the dipolar energy. We haven't tested the orbital moments against measurements.", "The remaining notes are on the crystal's structure and ground state.", "r²SCAN puts the magnetic metals Cr, Fe and Co too low in energy beside many of their compounds, so one that has been made can seem unstable, most of all where that element is among its competing phases.", "r²SCAN can give a metal moments that are too large, or that the real one lacks, and can choose the wrong order."], "caution": "The crystal's structure or ground state is in some doubt; see the notes after the results.", "structure": {"cell": {"a": 3.817, "b": 9.865, "c": 12.755}, "sites": [["Hf", "4c", 0, 0.1334, 0.25], ["Hf", "8f", 0, 0.4238, 0.1164], ["Co", "8f", 0, 0.2796, 0.5805], ["Si", "4c", 0, 0.8334, 0.25], ["Si", "8f", 0, 0.1108, 0.0424]], "relaxed_in": "r²SCAN", "starting_structure": "a calculated one from the Materials Project"}, "values": {"anisotropy_constant_MJ_per_m3": 0.35, "anisotropy_energy_meV_per_magnetic_atom": 0.13, "easy_axis": "c", "hard_axis": "b", "direction_is_clear_of_the_k_point_error": true, "spin_magnetisation_T": 0.13, "orbital_moments_μB": {"spins along c": {"Co": 0.051}, "spins along a": {"Co": 0.056}}}, "ground_state": {"method": "r²SCAN", "program": "dft", "energy_above_hull_meV_per_atom": 11, "magnetic_order": "ferromagnetic", "kind_of_order_is_decided_in_this_method": false}, "notes_on_the_results": {"notes": ["Spin–orbit coupling is added to the collinear state by second variation. In r²SCAN the spin moments within atomic spheres are Co 0.70 μB.", "The easiest direction is c. Spins along a cost 0.130 meV per magnetic atom more, and along b, the hardest, 0.157. The barrier between the first two is K = 0.348 MJ/m³, to within about 0.071 from the k-points and how they are summed.", "In meV per magnetic atom, the energy along a less that along c is made of +0.094 from spin–orbit coupling in second variation with smearing, +0.037 from removing the smearing and +0.000 from the dipolar fields between the atoms (without a sample's shape). Half the change in each element's spin–orbit energy is Hf +0.085, Co −0.007, Si +0.002. That splits what two elements cause together equally between them, and would add up to the first part if second order were exact.", "Orbital moments are means over a site's atoms, projected on orthogonalised (Löwdin) atomic orbitals, in second variation, and positive where parallel to the atom's spin.", "The anisotropy field 2|K|/M would be 6.7 T and the hardness 5.06, but no field, magnetic hardness or energy product is given as a value where μ₀M is under 0.2 T.", "The dipolar part is summed over the spin density of the run without spin–orbit coupling. It leaves out each atom's field on itself, taking an atom to be all the points that lie nearest to it.", "In its projected form, r²SCAN sees the spin density only along the direction that is being tested, so a tilt of the spins away from that direction has no exchange field. Symmetry lets the spins cant when they lie along some of these directions. The projected form leaves out the energy of that canting, which can exceed the whole anisotropy, and reverse its sign.", "The finest k-mesh has 1,800 points. The directions' energies are summed on it by tetrahedra, which have no smearing but converge more slowly with the k-mesh. The density, the spin and orbital moments and the elements' shares have a Gaussian smearing of 0.1 eV. The PAW data and the cutoff, of 561 eV, are the defaults of the DFT code.", "The remaining notes are on the crystal's structure and ground state.", "The magnetic order is undecided, since the lowest states are too close to rank with confidence."]}, "run_times": {"this_property": ["r²SCAN single point (16 atoms, 225 k-points, spin-polarised): 58 s on 8 vCPUs (Intel Xeon).", "NumPy and SciPy, dipolar sum over the spin density: 9 s on 8 vCPUs (Intel Xeon).", "r²SCAN single point with force-theorem magnetic anisotropy, continued from the converged state (16 atoms, 225 k-points, 1,800-point k-mesh for the non-self-consistent bands, spin-polarised): 9.7 min on 8 vCPUs (Intel Xeon).", "Together these used 86 vCPU-minutes."]}}